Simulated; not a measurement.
{"formula": "CuGa3As2Te2", "space_group": "P-4m2", "property": "point defect", "of": {"defect": "Cr on Cu's site"}, "method": {"name": "DD-RSH-CAM supercell at one k-point, with the atoms held where r²SCAN+rVV10 left them after a search in PBEsol, and corrected for its size", "program": "VASP 6.6.1, with our DFT code for the band gap and the permittivities, and pydefect 0.10.1 for the correction", "known_error": "Only four levels of V to Ni in semiconductors were checked, which were 0.5 eV from measured ones on average and up to 1.2."}, "notes": ["Those differ slightly, which adds to the error of any difference between the runs, and can by itself fail a check.", "Where Cr has a partly filled d or f shell, its levels are less sure, since its structures and spins come from semilocal functionals, and a hybrid too can misplace such a shell.", "Only the nearest neighbours are listed, so longer bonds may be left out.", "The remaining notes are on the crystal's structure and ground state.", "r²SCAN+rVV10 puts Cu's and Ag's filled d levels too high, so such a compound's gap is typically 0.6 to 1.1 eV too narrow, and can close.", "With spin–orbit coupling a gap in r²SCAN+rVV10 is usually too narrow, so it needn't be nearer the real one than the gap without."], "caution": "Some of these results are doubtful; see the notes after them.", "structure": {"cell": {"a": 4.098, "c": 11.733}, "sites": [["Cu", "1a", 0, 0, 0], ["Ga", "1d", 0, 0, 0.5], ["Ga", "2f", 0.5, 0.5, 0.2653], ["As", "2g", 0, 0.5, 0.3822], ["Te", "2g", 0, 0.5, 0.8742]], "relaxed_in": "r²SCAN+rVV10", "starting_structure": "a calculated one, made by putting other elements into a structure from the Materials Project or the Crystallography Open Database and relaxing it with the learned potential PET-OMat"}, "values": {"host_band_gap_eV": 1.15, "stable_charges": [0], "transition_levels": []}, "ground_state": {"method": "r²SCAN+rVV10", "program": "our DFT code", "energy_above_hull_meV_per_atom": 16, "magnetic_order": "none"}, "notes_on_the_results": {"notes": ["Charges from +3 to −1 were calculated, in a supercell of 64 atoms whose images lie 11.6 Å apart. There, at one mean-value k-point, away from Γ, VASP relaxed 28 defect structures with PBEsol, and then, with r²SCAN+rVV10, the best at each charge that the defect held. A relaxation stops, often at its first step in the second functional, once it is predicted to gain under 4 meV more in the first or 8 meV in the second, and that gain is counted. One that runs out of steps may have up to 50 meV left. The size correction (after Kumagai and Oba) uses a static permittivity of 12.3 to 12.5 by axis, from our DFT code's perturbation theory with r²SCAN. That functional gives this crystal a direct gap of only 0.42 eV, so the permittivity is a rough one, from a coarse k-mesh that avoids the points of high symmetry.", "VASP then ran DD-RSH-CAM on three of the defect's structures and on the perfect cell, with the atoms held. Those are the states that were stable in r²SCAN or might become so, with any other spin that lay lowest in PBEsol but that neither of the two could hold, and the hybrid hasn't tested any other charge. The valence-band top is the perfect cell's highest level, moved by r²SCAN's step from its k-point to the true top, and the gap of 1.1 eV is DD-RSH-CAM's by our DFT code. These values leave out spin–orbit coupling, which narrows the ground state's gap by 0.12 eV. DD-RSH-CAM's share of exact exchange falls from 100% at short range to 8% at long range, which is the inverse of the crystal's electronic permittivity, and is half way between at 0.4 Å. In our tests DD-RSH-CAM gives Cu₂O its measured gap, but makes those of CuCl, CuBr and CuI 0.5 to 0.8 eV too wide.", "The defect is neutral at every Fermi level, with no level found in the gap. No positive state was found to be stable in the gap. No negative state was found to be stable in the gap.", "Counting from the valence-band top, the study from r²SCAN+rVV10's energies, in HSE06's gap of 0.9 eV, has no level in the gap.", "At a charge of 0, with five unpaired electrons and 92% of the atoms' spin on one Cr, it has 4 Te at 2.64 Å, where Cu had 4 Te at 2.53 Å.", "In DD-RSH-CAM some of the charge is in a band at a charge of +3 and −1, so those are left out."]}, "run_times": {"this_property": ["Our DFT code, r²SCAN DFPT permittivity and Born charges with their ground state (8 atoms, 196 k-points, further k-points of its own for the field's response): 2.9 min on 4 vCPUs (AMD EPYC 9R45).", "Our DFT code, RPA@r²SCAN dielectric matrix at one q-point with its ground state (8 atoms, 4 k-points, 822 empty bands, 150 eV screening cutoff): 16 s on 16 vCPUs (AMD EPYC).", "Our DFT code, DD-RSH-CAM single point (8 atoms, 147 k-points): 79 s on 16 vCPUs (AMD EPYC).", "Our DFT code, DD-RSH-CAM's screened stand-in single point with band energies (8 atoms, 147 k-points, bands at 3 k-points): 2.4 min on 16 vCPUs (AMD EPYC).", "Our DFT code, r²SCAN single point, 2 runs (8 atoms): 11 s (50 k-points) and 14 s (196 k-points) on 4 vCPUs (AMD EPYC).", "Our DFT code, r²SCAN single point with band energies, 3 runs (8 atoms): from 11 s (147 k-points, bands at 4 k-points) to 30 s (128 k-points, bands at 85 k-points) on 4 vCPUs (AMD EPYC), summing to 54 s.", "Our DFT code, HSE06 single point with band energies (8 atoms, 147 k-points, bands at 3 k-points): 2.0 min on 16 vCPUs (AMD EPYC).", "Our DFT code, HSE06 single point (8 atoms, 147 k-points): 60 s on 16 vCPUs (AMD EPYC).", "Our DFT code, r²SCAN DFPT permittivity and Born charges with their ground state (8 atoms, 50 k-points): 6.3 min on 4 vCPUs (AMD EPYC).", "Our DFT code, r²SCAN DFPT Γ-point phonons with their ground state (8 atoms, 50 k-points): 22 min on 4 vCPUs (AMD EPYC).", "pydefect, finite-size charge corrections, 31 runs: 2 to 3 s each on 4 vCPUs, summing to 67 s.", "Its runs, timed or not, include those on the perfect crystal, and the semilocal search for the defect's structures."]}}